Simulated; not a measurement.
{"material": "HfO2 with Mg on 6.25% of the cation sites and Ta on 12.5% of the cation sites, stress-free", "wanted": "its permittivity, stiffness and piezoelectric constants", "series": ["Fluorite oxides with 2 Mg on cation sites and 4 Ta on cation sites, in a cell of 32 formula units, stress-free: the host changes", "HfO2 with n Mg on cation sites and 2n Ta on cation sites, in a cell of 32 formula units, stress-free: the number n changes", "HfO2 with 2 X on cation sites and 4 Ta on cation sites, in a cell of 32 formula units, stress-free: the element X changes"], "method": "Plane-wave PAW DFT in our DFT code, at 0 K, in a neutral periodic cell of 32 formula units, Hf26Ta4Mg2O64, with a smooth cutoff centred at 570 eV (510 in HSE06). Structures were searched with the learned potential PET-MAD, and relaxed on the forces of r²SCAN+rVV10. The cations are in one fixed quasi-random arrangement. The search for the tetragonal phase leans against forms in which Hf and Zr lose their eighth bond, so such a form can lie lower. The cell's edges are relaxed and its angles held, but for the monoclinic one. Values in r²SCAN, PBEsol, LDA and HSE06 are each relaxed again in that functional, on its own lattice. Gaps are between the last filled and the first empty level on four k-points that include Γ, after a search for lower electronic states. Optical permittivities and Born charges are by perturbation theory, on k-points that our DFT code refines. The ions' harmonic response, the stiffness and the Berry phases are by finite differences on the k-point (¼, ¼, ¼), and in HSE06 on those four points.", "definitions": "Permittivities are relative and at fixed strain, stiffnesses are at fixed field, and piezoelectric constants are the proper ones. All are those of one domain, with no part from moving walls, hopping defects or a change of phase. Axes 1, 2 and 3 are x, y and z, which lie along or near each cell's a, b and c. In the polar phase a is the long axis, and c points along the polarisation as counted from the fluorite structure. The tetragonal phase has a cell like the fluorite's, and its fourfold axis is that of its largest shift, which is usually a. d33f is along c, with the plane across it clamped. A mean is a third of the trace. The effective polar frequency is that at which one vibration with all the Born charges' strength would give the ions' part of the permittivity. The shifts are means along axis 3, for a field or a strain along it, and linearity is tested only there. Coordinations are Hoppe's effective ones.", "known_errors": ["Mean errors of r²SCAN+rVV10 against measurements at room temperature, with marks that were set beforehand: monoclinic and polar fluorites' static permittivity, 17% on 4 values (mark 25%); bulk yttria-stabilised zirconia's static permittivity, 21% on 4 values (mark 20%) and 44% on 1 change with doping, which misses; doped tetragonal and cubic films' static permittivity, 41% on 6 values (mark 25%), which misses; yttria-stabilised zirconia's optical permittivity, 9% on 1 value (mark 10%).", "For HfO2 and its alloys alone, the sizes were off by these amounts: static permittivity −31 to +145% (8 values).", "For ZrO2 and its alloys alone, the sizes were off by these amounts: static permittivity −11 to +27% (6 values); optical permittivity +9% (1 value).", "Laboratories differ by up to about half on these permittivities. Stiffnesses, piezoelectric constants, strained films and uncompensated vacancies weren't checked against measurements.", "Against denser k-meshes, in one or two doped cells, the semilocal permittivities, stiffnesses and e33 moved by 0.2% at most, and the shears' e by under 2%, but the one k-point splits tetragonal HfO2's two equal principal values by up to 6%.", "In 16 polar cells VASP, along our DFT code's patterns of shifts, differed on average by 2.9% in the ions' part of ε33, 3.7% in e33 and 0.6% in C33.", "In 3 doped hafnias, the standard deviation between two or three quasi-random arrangements was 0 to 2% in the monoclinic phase's mean static permittivity, 1 to 5% in the polar one's, 18 to 39% in the tetragonal one's and 7 to 43% in e33.", "In 5 doped zirconias, the standard deviation between two or three quasi-random arrangements was 0 to 1% in the monoclinic phase's mean static permittivity, 1 to 10% in the polar one's, 2 to 7% in the tetragonal one's and 3 to 32% in e33."], "doubts": ["Some of these results are doubtful; see the notes after them."], "phases": {"polar orthorhombic (Pca2₁)": {"mean_static_permittivity": {"r²SCAN+rVV10": 22.1, "r²SCAN": 23.0, "PBEsol": 23.5, "LDA": 22.1, "HSE06": 22.3}, "static_permittivity_11_22_33": {"r²SCAN+rVV10": [19.6, 24.0, 22.7], "r²SCAN": [20.1, 25.1, 23.8], "PBEsol": [20.9, 25.9, 23.6], "LDA": [19.8, 24.5, 22.1], "HSE06": [19.3, 24.2, 23.3]}, "mean_optical_permittivity": {"r²SCAN+rVV10": 4.78, "r²SCAN": 4.75, "PBEsol": 5.2, "LDA": 5.22, "HSE06": 4.45}, "e33_C_per_m2": {"r²SCAN+rVV10": -1.47, "r²SCAN": -1.42, "PBEsol": -1.39, "LDA": -1.51, "HSE06": -1.46}, "e31_C_per_m2": {"r²SCAN+rVV10": -2.02, "r²SCAN": -2.48, "PBEsol": -1.95, "LDA": -1.56, "HSE06": -2.56}, "e32_C_per_m2": {"r²SCAN+rVV10": -1.55, "r²SCAN": -1.6, "PBEsol": -1.49, "LDA": -1.43, "HSE06": -1.57}, "e15_C_per_m2": {"r²SCAN+rVV10": -0.28, "r²SCAN": -0.37, "PBEsol": -0.26, "LDA": -0.18, "HSE06": -0.4}, "e24_C_per_m2": {"r²SCAN+rVV10": 0.61, "r²SCAN": 0.58, "PBEsol": 0.65, "LDA": 0.69, "HSE06": 0.49}, "d33_pm_per_V": {"r²SCAN+rVV10": -2.1, "r²SCAN": -1.7, "PBEsol": -2.0, "LDA": -2.5, "HSE06": -1.9}, "d31_pm_per_V": {"r²SCAN+rVV10": -4.2, "r²SCAN": -6.4, "PBEsol": -4.2, "LDA": -2.4, "HSE06": -7.0}, "d32_pm_per_V": {"r²SCAN+rVV10": -1.7, "r²SCAN": -1.5, "PBEsol": -1.8, "LDA": -1.8, "HSE06": -1.2}, "d15_pm_per_V": {"r²SCAN+rVV10": -3.1, "r²SCAN": -4.5, "PBEsol": -3.1, "LDA": -1.9, "HSE06": -5.0}, "d24_pm_per_V": {"r²SCAN+rVV10": 6.6, "r²SCAN": 6.5, "PBEsol": 7.7, "LDA": 7.7, "HSE06": 5.4}, "d33f_pm_per_V": {"r²SCAN+rVV10": -3.73, "r²SCAN": -3.61, "PBEsol": -3.71, "LDA": -3.86, "HSE06": -3.7}, "C11_C22_C33_GPa": {"r²SCAN+rVV10": [371, 401, 393], "r²SCAN": [333, 397, 393], "PBEsol": [355, 381, 375], "LDA": [401, 401, 390], "HSE06": [321, 402, 396]}, "C23_C13_C12_GPa": {"r²SCAN+rVV10": [126, 102, 141], "r²SCAN": [124, 88, 126], "PBEsol": [123, 102, 137], "LDA": [132, 120, 158], "HSE06": [124, 81, 122]}, "C44_C55_C66_GPa": {"r²SCAN+rVV10": [92, 90, 132], "r²SCAN": [90, 82, 125], "PBEsol": [85, 83, 123], "LDA": [90, 93, 134], "HSE06": [92, 79, 124]}, "Hill_bulk_and_shear_moduli_GPa": {"r²SCAN+rVV10": [211, 114], "r²SCAN": [198, 109], "PBEsol": [204, 106], "LDA": [223, 114], "HSE06": [195, 109]}, "gap_eV": {"r²SCAN+rVV10": 3.93, "r²SCAN": 3.97, "PBEsol": 3.47, "LDA": 3.42, "HSE06": 5.15}, "lattice_constants_A": {"r²SCAN+rVV10": [5.219, 4.99, 5.027], "r²SCAN": [5.239, 5.003, 5.043], "PBEsol": [5.217, 4.992, 5.027], "LDA": [5.169, 4.951, 4.981], "HSE06": [5.238, 5.005, 5.045]}, "what_explains_them_in_r²SCAN+rVV10": {"volume_per_cation_site_A3": 32.73, "density_g_per_cm3": 10.206, "by_element": {"Ta": {"coordination": 6.5, "bond_A": 2.04, "bader_charge_e": 3.03, "mean_born_charge_e": 6.13, "shift_against_O_pm_per_MV_per_cm": 0.66, "shift_against_O_pm_per_percent_of_strain": -0.93}, "Hf": {"coordination": 6.7, "bond_A": 2.125, "bader_charge_e": 2.73, "mean_born_charge_e": 5.22, "shift_against_O_pm_per_MV_per_cm": 0.72, "shift_against_O_pm_per_percent_of_strain": -1.03}, "Mg": {"coordination": 6.1, "bond_A": 2.143, "bader_charge_e": 1.78, "mean_born_charge_e": 2.38, "shift_against_O_pm_per_MV_per_cm": 0.97, "shift_against_O_pm_per_percent_of_strain": -1.38}, "O": {"coordination": 3.3, "bond_A": 2.112, "bader_charge_e": -1.35, "mean_born_charge_e": -2.58}}, "largest_shear_stress_that_the_held_shape_leaves_GPa": 0.3, "anions'_mean_polar_shift_A": 0.276, "effective_polar_frequency_per_cm": 306, "ions'_part_of_the_permittivity_33": {"linear": 18.0, "between fields of ±1 MV/cm": 18.0}, "with_the_ions_clamped": {"e33_C_per_m2": 0.59, "C33_GPa": 458}, "ions'_part_of_e33_C_per_m2": {"linear": -2.06, "between strains of ±0.5%": -2.06}}}, "tetragonal (P4₂/nmc)": {"mean_static_permittivity": {"r²SCAN+rVV10": 46.1, "r²SCAN": 42.9, "PBEsol": 47.4, "LDA": 40.3, "HSE06": 27.4}, "static_permittivity's_principal_values": {"r²SCAN+rVV10": [18.5, 45.4, 74.5], "r²SCAN": [18.8, 50.7, 59.3], "PBEsol": [19.9, 46.1, 76.1], "LDA": [19.5, 43.7, 57.7], "HSE06": [19.0, 30.1, 33.1]}, "mean_optical_permittivity": {"r²SCAN+rVV10": 4.78, "r²SCAN": 4.73, "PBEsol": 5.2, "LDA": 5.23, "HSE06": 4.39}, "Hill_bulk_and_shear_moduli_GPa": {"r²SCAN+rVV10": [208, 63]}, "gap_eV": {"r²SCAN+rVV10": 3.99, "r²SCAN": 4.03, "PBEsol": 3.51, "LDA": 3.48, "HSE06": 5.39}, "lattice_constants_A": {"r²SCAN+rVV10": [5.17, 5.026, 5.044], "r²SCAN": [5.21, 5.035, 5.064], "PBEsol": [5.163, 5.027, 5.045], "LDA": [5.102, 4.987, 5.005], "HSE06": [5.243, 5.054, 5.065]}, "share_of_Hf_and_Zr_with_eight_bonds_of_those_that_vacancies_allow": {"r²SCAN+rVV10": 0.58, "r²SCAN": 0.5, "PBEsol": 0.54, "LDA": 0.62, "HSE06": 0.27}, "what_explains_them_in_r²SCAN+rVV10": {"volume_per_cation_site_A3": 32.77, "density_g_per_cm3": 10.193, "by_element": {"Ta": {"coordination": 6.1, "bond_A": 2.016, "bader_charge_e": 3.04, "mean_born_charge_e": 6.2, "shift_against_O_pm_per_MV_per_cm": 2.12}, "Hf": {"coordination": 6.5, "bond_A": 2.127, "bader_charge_e": 2.73, "mean_born_charge_e": 5.24, "shift_against_O_pm_per_MV_per_cm": 1.96}, "Mg": {"coordination": 5.0, "bond_A": 2.065, "bader_charge_e": 1.77, "mean_born_charge_e": 2.32, "shift_against_O_pm_per_MV_per_cm": 2.6}, "O": {"coordination": 3.2, "bond_A": 2.108, "bader_charge_e": -1.36, "mean_born_charge_e": -2.59}}, "largest_shear_stress_that_the_held_shape_leaves_GPa": 0.9, "anions'_mean_tetragonal_shift_along_a_b_c_A": [0.3, 0.0, 0.0], "effective_polar_frequency_per_cm": 197, "ions'_part_of_the_permittivity_33": {"linear": 47.1, "between fields of ±1 MV/cm": 48.4}}}, "monoclinic (P2₁/c)": {"mean_static_permittivity": {"r²SCAN+rVV10": 18.1, "r²SCAN": 18.5, "PBEsol": 19.0, "LDA": 18.2, "HSE06": 17.9}, "static_permittivity's_principal_values": {"r²SCAN+rVV10": [14.8, 18.8, 20.6], "r²SCAN": [15.2, 19.1, 21.1], "PBEsol": [15.7, 19.6, 21.8], "LDA": [14.9, 18.8, 20.8], "HSE06": [15.0, 18.4, 20.2]}, "mean_optical_permittivity": {"r²SCAN+rVV10": 4.63, "r²SCAN": 4.59, "PBEsol": 5.01, "LDA": 5.04, "HSE06": 4.3}, "Hill_bulk_and_shear_moduli_GPa": {"r²SCAN+rVV10": [187, 100]}, "gap_eV": {"r²SCAN+rVV10": 4.07, "r²SCAN": 4.05, "PBEsol": 3.53, "LDA": 3.52, "HSE06": 5.2}, "lattice_constants_A": {"r²SCAN+rVV10": [5.242, 5.064, 5.158], "r²SCAN": [5.276, 5.088, 5.156], "PBEsol": [5.253, 5.073, 5.152], "LDA": [5.196, 5.024, 5.117], "HSE06": [5.282, 5.099, 5.149]}, "what_explains_them_in_r²SCAN+rVV10": {"angles_deg": [90.0, 90.0, 99.2], "volume_per_cation_site_A3": 33.78, "density_g_per_cm3": 9.887, "by_element": {"Ta": {"coordination": 6.3, "bond_A": 2.031, "bader_charge_e": 3.02, "mean_born_charge_e": 6.08, "shift_against_O_pm_per_MV_per_cm": 0.52}, "Hf": {"coordination": 6.7, "bond_A": 2.121, "bader_charge_e": 2.72, "mean_born_charge_e": 5.15, "shift_against_O_pm_per_MV_per_cm": 0.5}, "Mg": {"coordination": 6.4, "bond_A": 2.149, "bader_charge_e": 1.78, "mean_born_charge_e": 2.4, "shift_against_O_pm_per_MV_per_cm": 0.71}, "O": {"coordination": 3.4, "bond_A": 2.111, "bader_charge_e": -1.35, "mean_born_charge_e": -2.55}}, "effective_polar_frequency_per_cm": 342, "ions'_part_of_the_permittivity_33": {"linear": 14.1, "between fields of ±1 MV/cm": 14.2}}}}, "changes": {"from": "HfO2, stress-free", "the polar phase's mean static permittivity": {"r²SCAN+rVV10": 1.2, "r²SCAN": 1.4, "PBEsol": 1.2, "LDA": 1.0, "HSE06": 1.5, "methods_agree_on_the_sign": "yes"}, "the polar phase's e33, in C/m²": {"r²SCAN+rVV10": -0.07, "r²SCAN": -0.15, "PBEsol": -0.05, "LDA": -0.04, "HSE06": -0.16, "methods_agree_on_the_sign": "yes"}, "the polar phase's d33 with its plane clamped, in pm/V": {"r²SCAN+rVV10": -0.31, "r²SCAN": -0.51, "PBEsol": -0.29, "LDA": -0.22, "HSE06": -0.59, "methods_agree_on_the_sign": "yes"}, "the tetragonal phase's mean static permittivity": {"r²SCAN+rVV10": -33.5, "r²SCAN": -79.2, "PBEsol": -38.0, "LDA": -15.9, "HSE06": -53.9, "methods_agree_on_the_sign": "yes"}, "the monoclinic phase's mean static permittivity": {"r²SCAN+rVV10": 0.8, "r²SCAN": 0.9, "PBEsol": 0.8, "LDA": 0.7, "HSE06": 0.9, "methods_agree_on_the_sign": "yes"}}, "r²SCAN+rVV10_structure_of_the_polar_phase": {"cell_A": [[10.437, 0.0, 0.0], [0.0, 9.98, 0.0], [0.0, 0.0, 10.054]], "fractional_positions": {"Ta": "0.9816 0.9905 0.9987; 0.4843 0.4911 0.5038; 0.5203 0.2569 0.2493; 0.2692 0.4946 0.7543", "Hf": "0.9822 0.9927 0.5010; 0.0109 0.7563 0.7498; 0.0188 0.7582 0.2506; 0.9803 0.4931 0.9963; 0.9805 0.4931 0.5045; 0.0133 0.2624 0.7529; 0.0146 0.2620 0.2534; 0.7606 0.9868 0.7515; 0.7658 0.9908 0.2466; 0.7234 0.7485 0.9843; 0.7341 0.7586 0.5000; 0.7690 0.4948 0.2497; 0.7361 0.2635 0.9953; 0.7351 0.2630 0.5066; 0.4850 0.9859 0.9985; 0.4863 0.9853 0.5095; 0.5185 0.7595 0.2540; 0.4863 0.4936 0.9949; 0.5190 0.2588 0.7494; 0.2678 0.9897 0.7519; 0.2668 0.9925 0.2512; 0.2361 0.7592 0.0038; 0.2357 0.7627 0.5046; 0.2668 0.4907 0.2504; 0.2347 0.2550 0.9987; 0.2325 0.2586 0.5018", "Mg": "0.7658 0.5007 0.7405; 0.5187 0.7511 0.7423", "O": "0.8666 0.8562 0.8784; 0.8819 0.8550 0.6258; 0.8671 0.8545 0.3733; 0.8932 0.8654 0.1241; 0.9341 0.5915 0.8222; 0.8175 0.5922 0.5601; 0.9392 0.5876 0.3171; 0.8179 0.5917 0.0731; 0.8761 0.3476 0.8799; 0.8819 0.3537 0.6256; 0.8657 0.3561 0.3761; 0.8839 0.3546 0.1270; 0.9372 0.0838 0.8240; 0.8153 0.0897 0.5686; 0.9325 0.0910 0.3185; 0.8173 0.0862 0.0607; 0.6187 0.9031 0.8759; 0.6319 0.8910 0.6238; 0.6178 0.9016 0.3739; 0.6331 0.8911 0.1254; 0.6737 0.6545 0.8235; 0.5603 0.6535 0.5502; 0.6864 0.6638 0.3161; 0.5619 0.6572 0.0762; 0.6101 0.3847 0.8804; 0.6245 0.4028 0.6202; 0.6088 0.3942 0.3751; 0.6350 0.3931 0.1293; 0.6871 0.1624 0.8153; 0.5681 0.1605 0.5696; 0.6837 0.1683 0.3133; 0.5662 0.1593 0.0797; 0.3583 0.8623 0.8827; 0.3799 0.8520 0.6290; 0.3700 0.8605 0.3780; 0.3822 0.8523 0.1295; 0.4244 0.5841 0.8143; 0.3158 0.5820 0.5699; 0.4353 0.5858 0.3275; 0.3148 0.5850 0.0697; 0.3596 0.3569 0.8720; 0.3828 0.3607 0.6260; 0.3722 0.3522 0.3760; 0.3917 0.3513 0.1269; 0.4329 0.0943 0.8232; 0.3194 0.0918 0.5708; 0.4381 0.0994 0.3164; 0.3159 0.0898 0.0722; 0.1090 0.8916 0.8802; 0.1314 0.8987 0.6275; 0.1190 0.8959 0.3767; 0.1334 0.9004 0.1238; 0.1871 0.6573 0.8127; 0.0686 0.6629 0.5681; 0.1902 0.6638 0.3172; 0.0683 0.6608 0.0698; 0.1238 0.4034 0.8732; 0.1369 0.3983 0.6302; 0.1184 0.3972 0.3775; 0.1356 0.3870 0.1254; 0.1814 0.1604 0.8207; 0.0655 0.1636 0.5678; 0.1844 0.1621 0.3192; 0.0612 0.1517 0.0652"}}, "notes_on_the_results": {"doubts": ["In every method the tetragonal cell has distorted with the cell's own period, and only 27 to 62% of the Hf and Zr that could have eight bonds keep them. That can halve its permittivity.", "The methods disagree widely on the tetragonal phase's mean static permittivity: from 27.4 to 47.4."]}, "run_times": ["one phase's search with PET-MAD, and its r²SCAN+rVV10 relaxations in our DFT code, 6 runs (96 atoms): 210 to 850 s each on 8 vCPUs (AMD EPYC, Intel Xeon).", "r²SCAN+rVV10 relaxations and responses to fields and strains, for 3 phases, in our DFT code (96 atoms): 3,587 s on 16 vCPUs (AMD EPYC).", "the phases relaxed again in r²SCAN, in our DFT code, with steps from PET-MAD (96 atoms): 815 s on 8 vCPUs (Intel Xeon).", "r²SCAN relaxations and responses to fields and strains, for 3 phases, in our DFT code (96 atoms): 1,665 s on 16 vCPUs (AMD EPYC).", "the phases relaxed again in PBEsol, in our DFT code, with steps from PET-MAD (96 atoms): 202 s on 8 vCPUs (Intel Xeon).", "PBEsol relaxations and responses to fields and strains, for 3 phases, in our DFT code (96 atoms): 1,735 s on 16 vCPUs (AMD EPYC).", "the phases relaxed again in LDA, in our DFT code, with steps from PET-MAD (96 atoms): 245 s on 8 vCPUs (Intel Xeon).", "LDA relaxations and responses to fields and strains, for 3 phases, in our DFT code (96 atoms): 2,990 s on 16 vCPUs (Intel Xeon).", "HSE06 relaxations and responses to fields and strains, for 3 phases, in our DFT code (96 atoms): 521 s on one H100."]}